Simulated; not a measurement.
{"formula": "Cu2MgO3", "space_group": "Pmmn", "property": "pair of antisites", "of": {"defect": "Cu and Mg on each other's sites", "charge": 0}, "method": {"name": "r²SCAN supercell, relaxed in a fixed cell", "program": "dft", "known_error": "It wasn't checked against measurement; in seven tests a larger cell changed it by up to 0.34 eV, and may change it by more where the two atoms aren't neighbours or leave their sites."}, "notes": ["Two nearby atoms of unlike elements, from among Cu and Mg, were exchanged in an antiferromagnetic supercell of 96 atoms that repeats every 10.2 Å, and all atoms were relaxed in the fixed cell.", "Only the neutral defect was calculated, though in a crystal with a gap a charged one may cost less.", "The remaining notes are on the crystal's structure and ground state.", "r²SCAN can choose the wrong magnetic order, or give one to a crystal that really has none."], "caution": "The crystal's structure or ground state is in some doubt; see the notes after the results.", "values": {"energy_to_exchange_two_nearby_atoms_eV": 0.82}, "structure": {"origin_choice": 2, "cell": {"a": 4.001, "b": 9.383, "c": 3.184}, "sites": [["Cu", "4e", 0.25, 0.5868, 0.1646], ["Mg", "2a", 0.25, 0.25, 0.3815], ["O", "2b", 0.25, 0.75, 0.5233], ["O", "4e", 0.25, 0.097, 0.8897]], "relaxed_in": "r²SCAN", "starting_structure": "a measured one from the Crystallography Open Database"}, "ground_state": {"method": "r²SCAN", "program": "dft", "energy_above_hull_meV_per_atom": 35, "magnetic_order": "antiferromagnetic"}, "notes_on_the_results": {"notes": ["The cheapest pair is Cu–Mg (2.90 Å), whose exchange takes 0.82 eV.", "The mean distance to the atoms that were nearest to each site goes from 1.97 to 2.01 Å with Mg on Cu's site (4 O) and from 2.10 to 2.14 Å with Cu on Mg's site (6 O, which end at 1.95 to 2.40 Å).", "The exchanged atoms' moments: Cu +0.7 μB, against +0.6 on its own site. Each is counted in a sphere whose size follows the atom's shortest bond, so part of a change can come from that. The crystal's gap in r²SCAN is 1.33 eV, and the swap leaves no level deep in it, and no free electrons or holes. Its empty levels lie down to about 0.2 eV under the conduction band.", "A learned potential (PET-OMat) gave DFT its first guesses, and found no other low minimum by pushing the atoms around this pair, leaving aside any in which it goes back. Also relaxed: Cu–Mg (3.06 Å), at the same energy; Cu–Mg (3.23 Å), 0.06 eV higher.", "The remaining notes are on the crystal's structure and ground state.", "Without a U, the gap in r²SCAN of a compound with moments on an open d shell can be several times too narrow."]}, "run_times": {"this_property": ["The learned potential PET-OMat, relaxations of a supercell with an antisite pair (96 atoms, 3 defect positions): 43 s on 16 vCPUs (AMD EPYC).", "r²SCAN relaxation in a fixed cell, 4 runs (96 atoms, 9 k-points, spin-polarised): from 1.8 min (5 steps) to 2.8 min (6 steps) on 16 vCPUs (AMD EPYC), summing to 9.3 min.", "r²SCAN single point, 7 runs (spin-polarised): from 13 s (24 atoms, 72 k-points) to 2.5 min (96 atoms, 18 k-points) on 16 vCPUs (AMD EPYC), summing to 10 min.", "r²SCAN single point (24 atoms, 36 k-points, spin-polarised): 15 s on 4 vCPUs (AMD EPYC).", "Together these used 5.5 vCPU-hours.", "Its runs, timed or not, include those on the perfect crystal."]}}